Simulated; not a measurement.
{"material": "amorphous SiO₂/largely crystalline HfO₂ with an oxide layer of 75% Pm and 25% Eu", "family": "dipole layers between amorphous silica and largely crystalline hafnia", "design": {"dopant": "Eu", "codopant": "Pm", "share": 75}, "added_cations_1e14_per_cm2": {"Eu": 1.81, "Pm": 5.44}, "method": "Learned potentials made this structure. NEP89 quenched the two films, and PET-MAD relaxed them, and then, with every mass set to 25 u, melted the middle of the stack at 5000 K, held it at 3200 K for 4.5 ps, cooled it to 1400 K in 9 ps and then to 100 K, and relaxed it. r²SCAN in VASP at 420 eV (PAW, Γ point, dipole correction) then relaxed it for up to 12 steps, towards 0.12 eV/Å. Atoms tagged 0 stayed where the potentials put them, and those tagged 2 moved as one body. A threshold shift is the vacuum step of a blank, which is the same stack with a layer of HfO₂, less this stack's. The learned potential is poor for open 4f shells, so it melted Y in place of Eu, and only the DFT relaxation tells the two apart. There Eu is trivalent, with its 4f electrons held in the core, so their levels are left out of the gap. The learned potential is poor for open 4f shells, so it melted La in place of Pm, and only the DFT relaxation tells the two apart. There Pm is trivalent, with its 4f electrons held in the core, so their levels are left out of the gap. Our DFT code has no PAW file of Eu, Gd or Yb with 4f in the core, so VASP calculated these cells. The undoped ones are our DFT code's.", "check_against_measurements": "This method missed its check: for six elements, differences between mean shifts were 0.32 V off, where 0.25 was allowed and predicting no change gives 0.44. That supports a large change's direction, and not its size. The other quantities are unchecked. No measured shift was compared for Eu. No measured shift was compared for Pm.", "limits": "There is no silicon channel, gate metal or fixed charge, and the layer was put at the interface by hand. The potentials have no explicit long-range electrostatics. PET-MAD's energies favour large dipoles more than r²SCAN's do, so it probably exaggerates differences between layers. The slab's free faces can set its gap. The melt's height is fixed by an assumed volume for each oxide, which the added thickness mostly repeats.", "note": "This is one small glass. Its step scatters from glass to glass by 0.6 to 1.2 V, depending on the layer, so only the mean of many is a prediction. A state's shares are of its weight inside VASP's PAW spheres, and another division would give other shares.", "caution": "Some of these results are doubtful; see the notes after them.", "zero_of_the_shifts": "The blank only adds HfO₂ to HfO₂, which should shift nothing, yet its vacuum step lies 0.26 ± 0.05 V from that of the stack with no layer, for an unknown cause. So the zero of these shifts is unsure by about that much, and those from the blank were mostly more negative than the measured ones.", "threshold_shift_of_all_cells_V": {"mean": -0.5, "standard_error": 0.063, "cells": 128, "mean_from_the_stack_with_no_layer": -0.236}, "r2SCAN": {"vacuum_step_hafnia_less_silica_eV": -1.511, "slab_gap_eV": 3.781, "highest_filled_state_shares": {"O": 0.84, "Si": 0.01, "Hf": 0.0, "Eu": 0.14, "Pm": 0.01}, "lowest_empty_state_shares": {"O": 0.16, "Si": 0.0, "Hf": 0.83, "Eu": 0.0, "Pm": 0.02}, "threshold_shift_V": 0.513, "largest_force_left_eV_per_angstrom": 0.16, "dopants": {"Eu": {"effective_coordination_number": 4.16, "oxygen_bond_angstrom": 2.241, "share_of_its_oxygens_on_Si": 0.78, "share_of_its_oxygens_on_Hf": 0.22}, "Pm": {"effective_coordination_number": 5.51, "oxygen_bond_angstrom": 2.362, "share_of_its_oxygens_on_Si": 0.53, "share_of_its_oxygens_on_Hf": 0.63}}, "Si_O_Si_bridges": 38, "oxygens_on_one_Si": 20, "O_O_bonds": 0}, "structure_from_the_learned_potentials": {"cell_angstrom": [10.5, 10.5, 30.0], "elements": "O O Si Si Si Si O Si O O O Si O O O O O O O O Si Si Si Si O O O O O O O Si O O O O O O Si O Si O O O Si Si Si Si O O Si Si Si O O O Si O O O O O O Si Si Si O O O O O O Hf O O O Hf O Hf O O Hf Hf O Hf O O O O Hf O Hf Hf O O O O O O O O O O O O O O O O Hf O O Hf Hf O Hf O O O O Hf Hf Hf O Hf Hf Hf Hf O O O O O O Hf O O O O Hf Hf O O Hf O O O O O O O Eu O O Pm Pm O O Pm O Pm Pm Pm Eu", "tags": "01000011111001110101001001000010001001101101101111101111101100010011000011211122222122212221112211222121211111121222211212121221121122211211212111111111111111111111", "positions_angstrom": [[1.488, 1.186, 7.231], [3.748, 1.358, 10.386], [5.208, 3.607, 6.575], [2.001, 6.512, 8.796], [0.108, 1.765, 7.926], [2.524, 10.424, 7.005], [0.353, 1.606, 12.158], [5.561, 7.27, 14.662], [2.82, 2.811, 12.367], [2.802, 0.229, 12.776], [8.517, 2.396, 11.291], [10.142, 4.735, 8.225], [2.964, 9.984, 8.524], [9.109, 8.144, 10.685], [4.101, 9.333, 10.494], [4.578, 5.994, 14.261], [0.076, 7.246, 5.432], [1.657, 0.605, 16.031], [6.92, 10.474, 6.444], [10.19, 9.372, 16.11], [5.449, 0.636, 6.778], [6.545, 5.991, 6.717], [1.196, 2.87, 12.708], [3.738, 6.014, 6.44], [5.057, 3.62, 8.192], [6.879, 3.854, 9.93], [7.717, 6.801, 5.961], [5.443, 2.107, 6.098], [2.614, 6.814, 5.607], [1.752, 9.341, 6.073], [2.616, 7.006, 10.184], [5.653, 4.68, 9.255], [9.348, 0.839, 7.416], [1.266, 7.563, 7.8], [9.47, 5.541, 20.854], [9.539, 5.99, 7.405], [3.376, 6.123, 8.025], [1.145, 9.968, 18.371], [10.011, 5.079, 11.181], [9.103, 8.836, 6.546], [6.283, 2.283, 16.431], [0.163, 1.915, 9.541], [10.342, 3.314, 7.445], [0.009, 8.538, 13.088], [7.523, 3.685, 11.372], [9.23, 7.217, 6.361], [3.68, 1.38, 12.051], [0.501, 10.476, 16.953], [4.685, 5.194, 10.411], [9.448, 4.642, 9.703], [9.829, 1.532, 10.891], [4.172, 0.146, 9.403], [2.818, 8.444, 10.999], [8.589, 4.869, 11.969], [0.245, 6.496, 11.43], [9.325, 0.066, 10.619], [0.002, 8.129, 11.524], [7.96, 9.428, 8.641], [4.977, 8.707, 14.235], [6.976, 9.613, 11.283], [6.523, 4.466, 6.149], [3.907, 4.44, 6.012], [3.986, 0.092, 6.258], [8.198, 9.448, 10.281], [1.427, 7.761, 6.183], [8.323, 10.082, 7.214], [5.152, 1.35, 12.622], [3.057, 7.784, 12.461], [5.176, 6.732, 6.25], [1.083, 5.178, 8.836], [6.45, 5.825, 8.367], [5.37, 0.556, 8.397], [5.91, 4.214, 19.202], [6.42, 3.782, 12.517], [7.5, 4.236, 22.746], [2.739, 2.42, 19.42], [7.148, 1.211, 19.674], [8.713, 0.305, 20.718], [7.5, 8.017, 24.125], [0.505, 6.77, 22.544], [4.0, 4.242, 22.756], [5.751, 5.353, 23.029], [3.998, 8.02, 24.131], [9.453, 8.227, 20.307], [5.75, 0.109, 23.038], [0.5, 4.241, 22.755], [9.25, 1.471, 24.518], [5.487, 2.398, 19.967], [2.249, 1.476, 24.525], [4.0, 2.772, 24.149], [5.75, 1.473, 24.515], [0.452, 6.962, 20.477], [7.639, 8.825, 20.704], [4.021, 0.173, 18.591], [2.25, 9.168, 24.562], [2.25, 3.921, 24.568], [5.522, 5.232, 20.896], [2.302, 0.154, 20.938], [9.246, 3.916, 24.567], [0.503, 9.495, 22.746], [3.992, 1.523, 22.562], [2.285, 5.448, 20.885], [2.248, 6.726, 24.509], [0.588, 5.862, 18.808], [7.498, 1.518, 22.56], [8.011, 8.096, 16.895], [9.382, 5.314, 14.557], [7.298, 9.592, 18.805], [3.941, 5.116, 18.882], [6.52, 7.51, 18.083], [5.85, 0.054, 20.881], [3.988, 6.771, 22.545], [8.217, 10.117, 16.817], [0.502, 8.018, 24.13], [5.752, 9.164, 24.557], [2.25, 0.114, 23.043], [7.5, 9.491, 22.739], [6.148, 7.659, 20.196], [9.76, 0.865, 17.55], [3.998, 9.496, 22.746], [2.945, 9.017, 18.433], [0.5, 2.771, 24.15], [3.97, 1.108, 20.41], [9.251, 6.721, 24.497], [1.936, 4.29, 19.175], [9.25, 5.352, 23.029], [2.25, 5.358, 23.034], [4.1, 6.627, 20.355], [7.302, 2.997, 15.462], [5.753, 3.918, 24.568], [1.311, 6.256, 15.4], [4.42, 7.59, 18.502], [5.748, 6.724, 24.496], [0.502, 1.523, 22.563], [7.5, 2.769, 24.146], [2.344, 7.873, 20.026], [7.804, 3.18, 19.455], [9.249, 9.162, 24.555], [9.577, 4.399, 17.119], [9.205, 4.623, 19.019], [9.252, 0.108, 23.038], [5.429, 3.407, 17.33], [7.498, 6.765, 22.542], [0.366, 4.553, 15.652], [0.725, 4.136, 11.767], [5.114, 1.404, 15.731], [7.706, 10.128, 14.962], [1.263, 8.967, 10.866], [0.197, 3.319, 19.546], [7.051, 6.941, 14.122], [2.735, 8.429, 16.579], [6.284, 10.22, 13.269], [2.053, 4.067, 17.089], [7.018, 1.268, 17.558], [3.336, 6.147, 16.549], [0.367, 1.094, 20.038], [5.584, 7.083, 16.306], [1.039, 3.206, 14.267], [2.279, 9.196, 14.262], [7.237, 5.676, 18.522], [3.309, 1.953, 16.927], [9.262, 7.596, 14.816], [3.485, 5.411, 12.164], [7.355, 4.683, 14.184]]}, "structure_after_r2SCAN": {"cell_angstrom": [10.5, 10.5, 30.0], "elements": "O O Si Si Si Si O Si O O O Si O O O O O O O O Si Si Si Si O O O O O O O Si O O O O O O Si O Si O O O Si Si Si Si O O Si Si Si O O O Si O O O O O O Si Si Si O O O O O O Hf O O O Hf O Hf O O Hf Hf O Hf O O O O Hf O Hf Hf O O O O O O O O O O O O O O O O Hf O O Hf Hf O Hf O O O O Hf Hf Hf O Hf Hf Hf Hf O O O O O O Hf O O O O Hf Hf O O Hf O O O O O O O Eu O O Pm Pm O O Pm O Pm Pm Pm Eu", "tags": "01000011111001110101001001000010001001101101101111101111101100010011000011211122222122212221112211222121211111121222211212121221121122211211212111111111111111111111", "positions_angstrom": [[1.488, 1.186, 7.231], [3.641, 1.352, 10.337], [5.208, 3.607, 6.575], [2.001, 6.512, 8.796], [0.108, 1.765, 7.926], [2.524, 10.424, 7.005], [0.406, 1.59, 12.088], [5.583, 7.261, 14.396], [2.821, 2.847, 12.369], [3.017, 0.227, 12.806], [8.562, 2.414, 11.255], [10.142, 4.735, 8.225], [2.964, 9.984, 8.524], [9.121, 8.168, 10.696], [4.175, 9.331, 10.457], [4.665, 5.955, 13.989], [0.076, 7.246, 5.432], [1.852, 0.546, 15.84], [6.92, 10.474, 6.444], [10.3, 9.374, 15.854], [5.449, 0.636, 6.778], [6.545, 5.991, 6.717], [1.192, 2.886, 12.618], [3.738, 6.014, 6.44], [5.057, 3.62, 8.192], [6.884, 3.883, 9.969], [7.717, 6.801, 5.961], [5.443, 2.107, 6.098], [2.614, 6.814, 5.607], [1.752, 9.341, 6.073], [2.659, 6.999, 10.164], [5.653, 4.68, 9.255], [9.348, 0.839, 7.416], [1.266, 7.563, 7.8], [9.662, 5.508, 20.469], [9.539, 5.99, 7.405], [3.376, 6.123, 8.025], [1.252, 9.924, 18.144], [10.05, 5.11, 11.132], [9.103, 8.836, 6.546], [6.436, 2.223, 16.202], [0.184, 1.922, 9.526], [10.342, 3.314, 7.445], [0.189, 8.593, 12.964], [7.567, 3.699, 11.394], [9.23, 7.217, 6.361], [3.706, 1.448, 11.994], [0.637, 10.453, 16.717], [4.66, 5.158, 10.415], [9.434, 4.656, 9.687], [9.843, 1.526, 10.857], [4.172, 0.146, 9.403], [2.873, 8.459, 10.92], [8.673, 4.879, 11.981], [0.302, 6.528, 11.31], [9.347, 0.062, 10.584], [0.084, 8.163, 11.405], [7.96, 9.428, 8.641], [4.843, 8.682, 14.283], [6.988, 9.653, 11.303], [6.523, 4.466, 6.149], [3.907, 4.44, 6.012], [3.986, 0.092, 6.258], [8.189, 9.465, 10.281], [1.427, 7.761, 6.183], [8.323, 10.082, 7.214], [5.227, 1.561, 12.39], [3.088, 7.808, 12.383], [5.176, 6.732, 6.25], [1.083, 5.178, 8.836], [6.45, 5.825, 8.367], [5.37, 0.556, 8.397], [6.066, 4.177, 18.882], [6.556, 3.801, 12.608], [7.661, 4.241, 22.331], [2.938, 2.423, 18.981], [7.354, 1.226, 19.458], [8.971, 0.281, 20.391], [7.662, 8.022, 23.71], [0.666, 6.776, 22.128], [4.161, 4.247, 22.34], [5.912, 5.358, 22.614], [4.16, 8.025, 23.716], [9.583, 8.144, 19.918], [5.912, 0.114, 22.623], [0.662, 4.246, 22.34], [9.411, 1.476, 24.103], [5.68, 2.401, 19.72], [2.41, 1.481, 24.11], [4.161, 2.777, 23.734], [5.912, 1.478, 24.1], [0.62, 6.932, 20.071], [7.794, 8.746, 20.354], [4.133, 0.196, 18.17], [2.412, 9.173, 24.147], [2.411, 3.926, 24.153], [5.664, 5.224, 20.522], [2.47, 0.188, 20.546], [9.408, 3.922, 24.152], [0.664, 9.5, 22.33], [4.154, 1.528, 22.147], [2.44, 5.433, 20.487], [2.41, 6.731, 24.094], [0.763, 5.837, 18.41], [7.66, 1.524, 22.145], [8.139, 8.078, 16.579], [9.529, 5.754, 14.48], [7.489, 9.531, 18.508], [4.124, 5.149, 18.501], [6.687, 7.437, 17.744], [6.004, 0.026, 20.501], [4.149, 6.776, 22.13], [8.361, 10.115, 16.644], [0.663, 8.023, 23.715], [5.914, 9.169, 24.142], [2.412, 0.119, 22.628], [7.662, 9.496, 22.324], [6.302, 7.598, 19.835], [9.916, 0.871, 17.328], [4.16, 9.5, 22.33], [3.072, 9.006, 18.091], [0.661, 2.776, 23.735], [4.134, 1.112, 19.982], [9.413, 6.726, 24.082], [2.105, 4.279, 18.778], [9.411, 5.357, 22.614], [2.411, 5.363, 22.619], [4.266, 6.634, 19.956], [7.527, 2.986, 15.358], [5.914, 3.923, 24.153], [1.862, 6.108, 14.775], [4.602, 7.648, 18.123], [5.91, 6.729, 24.081], [0.663, 1.528, 22.148], [7.661, 2.774, 23.731], [2.521, 7.857, 19.677], [7.97, 3.162, 19.154], [9.41, 9.167, 24.14], [9.787, 4.332, 16.797], [9.373, 4.552, 18.662], [9.413, 0.113, 22.623], [5.507, 3.312, 17.072], [7.66, 6.77, 22.126], [0.528, 4.754, 15.326], [0.785, 4.174, 11.684], [5.3, 1.356, 15.423], [7.791, 10.086, 14.796], [1.328, 8.992, 10.714], [0.397, 3.282, 19.198], [7.027, 7.176, 13.693], [2.709, 8.274, 16.342], [6.103, 10.329, 13.268], [2.282, 4.095, 16.727], [7.141, 1.221, 17.355], [3.544, 6.109, 16.233], [0.555, 1.103, 19.694], [5.824, 6.802, 15.993], [0.881, 3.212, 14.151], [2.32, 9.071, 14.149], [7.41, 5.608, 18.191], [3.459, 1.956, 16.594], [9.05, 7.976, 14.387], [3.386, 5.489, 12.106], [7.48, 4.832, 14.221]]}, "notes_on_the_results": {"known_limit": "Where our DFT code holds a lanthanide's 4f shell in the core, it uses pslibrary's PAW files with an added f projector. That projector was set by agreement with VASP, so a repeat in VASP isn't wholly independent. "}, "run_times": ["melt and quench of 2 cells with the learned potential PET-MAD, 64 runs (164 atoms): 1,916 to 7,999 s each on 4 vCPUs (AMD EPYC, Intel Xeon).", "r²SCAN relaxation in VASP, 128 runs (164 atoms): 861 to 7,116 s each on 16 vCPUs (AMD EPYC, Intel Xeon).", "HSE06 single point in VASP, 4 runs (164 atoms): 1,146 to 2,007 s each on 16 vCPUs (AMD EPYC)."]}